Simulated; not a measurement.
{"formula": "RbYO2", "space_group": "R-3m", "property": "point defect", "of": {"defect": "Ba on Rb's site"}, "method": {"name": "HSE06 supercell at one k-point, with the atoms held where r²SCAN left them after a search in PBEsol, and corrected for its size", "program": "VASP 6.6.1, with our DFT code for the band gap and the permittivities, and pydefect 0.10.1 for the correction"}, "notes": ["Charges from +1 to −3 were calculated, in a supercell of 48 atoms whose images lie 9.7 Å apart. There, at one mean-value k-point, away from Γ, VASP relaxed 20 defect structures with PBEsol, and then, with r²SCAN, the best at each charge that the defect held. A relaxation stops, often at its first step in the second functional, once it is predicted to gain under 4 meV more in the first or 8 meV in the second, and that gain is counted. One that runs out of steps may have up to 50 meV left. The size correction (after Kumagai and Oba) uses a static permittivity of 9.9 to 16.1 by axis.", "Only the nearest neighbours are listed, so longer bonds may be left out.", "The remaining notes are on the crystal's structure and ground state.", "The gap in r²SCAN is typically 20 to 30% too narrow, by our tests."], "caution": "Some of these results are doubtful; see the notes after them.", "structure": {"cell": {"a": 3.482, "c": 19.517}, "sites": [["Rb", "3a", 0, 0, 0], ["Y", "3b", 0, 0, 0.5], ["O", "6c", 0, 0, 0.2253]], "relaxed_in": "r²SCAN", "starting_structure": "a calculated one from the Materials Project"}, "values": {"host_band_gap_eV": 5.16, "stable_charges": [1, 0], "further_charges_may_be_stable": true, "transition_levels": [{"charges": "+1/0", "above_valence_band_eV": null, "below_conduction_band_eV": null}]}, "ground_state": {"method": "r²SCAN", "program": "our DFT code", "energy_above_hull_meV_per_atom": 0, "magnetic_order": "none"}, "notes_on_the_results": {"notes": ["VASP then ran HSE06 on three of the defect's structures and on the perfect cell, with the atoms held. Those are the states that were stable in r²SCAN or might become so, and the hybrid hasn't tested any other charge. The valence-band top is the perfect cell's highest level, moved by r²SCAN's step from its k-point to the true top, and the gap of 5.2 eV is HSE06's by our DFT code.", "As the Fermi level rises through the gap, the defect's charge goes from +1 to 0. (+1/0) isn't settled: at a charge of 0, the study in r²SCAN, with self-interaction taken out, traps its electron, and the hybrid binds it less than that study does, and by under 0.6 eV if at all, on a structure from that study. It isn't known whether the defect can turn negative.", "Counting from the valence-band top, the study from r²SCAN's energies, in the same gap, has (+1/0) at 4.41 eV. That study's energy at a charge of 0 isn't plain r²SCAN's, whose self-interaction tends to spread a carrier. The trapped electron's energy is taken from its orbital, as calculated in the same structure without that carrier. Not all of that study's levels are settled.", "At a charge of +1, it has 6 O at 2.79 Å and 6 Rb at 3.55 to 3.58 Å, where Rb had 6 O at 2.91 Å and 6 Rb at 3.48 Å.", "With self-interaction taken out, the study in r²SCAN traps an electron 0.76 eV from the conduction-band bottom, at a charge of 0. Methods can differ by half an eV or more on such a carrier, even on one structure.", "At a charge of −1 the extra electrons spread widely from each of the search's usual starting structures that settled in PBEsol, whose conduction band lies too low. So four distorted starting structures were relaxed again at a k-point where that band lies 0.29 eV higher. The lowest structure that kept those electrons localised gave no such state back at the usual k-point, with its atoms held. A DX centre isn't ruled out.", "These further numbers aren't settled. A state at a charge of 0 isn't counted, since a carrier is bound less than in r²SCAN with its self-interaction taken out. If it is counted, then by HSE06's own states, at +1 and 0, (+1/0) lies 0.42 eV below the conduction-band bottom.", "No starting structure put a second electron into the first one's distortion, so a state with two may lie lower than any here, which would deepen its level or add one.", "HSE06 often makes so wide a gap too narrow, by a few tenths of an eV or, in the widest, by over 2 eV, so levels may lie further from one edge or both than is given, and one just inside the true gap may be missed.", "Another form of this crystal is 2 meV per atom lower, so this one may be unstable to a distortion that this supercell can't hold."], "on_the_method": {"known_error": "Twenty donors' levels were 0.13 eV from measured ones on average, but the eight deeper than 0.1 eV were 0.3 off and the worst 1.2."}}, "run_times": {"this_property": ["Our DFT code, r²SCAN single point (4 atoms, 196 k-points): 5 s on 4 vCPUs (AMD EPYC).", "Our DFT code, HSE06 single point with band energies (4 atoms, 81 k-points, bands at 2 k-points): 13 s on 16 vCPUs (AMD EPYC).", "Our DFT code, r²SCAN single point with band energies (4 atoms, 432 k-points, bands at 4 k-points): 6 s on 4 vCPUs (AMD EPYC).", "Our DFT code, r²SCAN DFPT Γ-point phonons, permittivity and Born charges with their ground state (4 atoms, 196 k-points, further k-points of its own for the field's response): 11 s on 4 vCPUs (AMD EPYC 9R45).", "pydefect, finite-size charge corrections, 31 runs: 2 to 3 s each on 4 vCPUs, summing to 68 s.", "Its runs, timed or not, include those on the perfect crystal, and the semilocal search for the defect's structures."]}}